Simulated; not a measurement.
{"formula": "Eu4AsSe3", "space_group": "I4/mmm", "property": "magnetic ground state among collinear orders", "method": {"name": "r²SCAN+rVV10", "program": "dft", "known_error": "On compounds whose moments are Eu's in our tests, it told rightly whether a magnet has a net moment or is an antiferromagnet in 40 of 65, gave a net moment to 25 of the 51 antiferromagnets, and gave moments to all 6 that have no magnetic order. Its competing phases and elements may have used any of our builds. Put on one zero, their energies agreed within 0.13 meV per atom in nine of ten, but about one magnetic run in fifty ended in another state."}, "notes": ["The moments are spins alone, and a site's is that within a sphere whose radius is about 0.4 of its atom's shortest bond.", "A label such as Eu1 counts that element's sites, in the structure's order.", "The polarisation is averaged over about 0.1 eV.", "r²SCAN can make the volume of a compound of divalent Eu 5% too small."], "caution": "Some of these results are doubtful; see the notes after them.", "structure": {"cell": {"a": 6.061, "c": 12.13}, "sites": [["Eu", "4c", 0, 0.5, 0], ["Eu", "4e", 0, 0, 0.2464], ["As", "2a", 0, 0, 0], ["Se", "2b", 0, 0, 0.5], ["Se", "4d", 0, 0.5, 0.25]], "relaxed_in": "r²SCAN+rVV10", "starting_structure": "a calculated one from the Alexandria database"}, "values": {"magnetic_order": "ferromagnetic", "kind_of_order_is_decided_in_this_method": true, "net_moment_μB_per_formula_unit": 27.0, "magnetisation_T": 1.41, "site_moments_μB": {"Eu1": 6.68, "Eu2": 6.71, "As": -0.16, "Se1": -0.09, "Se2": -0.08}, "spin_polarisation_at_fermi_level_percent": 100, "whole_band_gap_of_the_insulating_spin_eV": 1.15, "list_of_orders": [{"order": "parallel spins", "energy_meV_per_magnetic_atom": 0}, {"order": "spins opposed in 1/4 of the Eu1–Eu2 pairs at 4.26 Å, 1/4 of the Eu2–Eu2 pairs at 4.29 Å, half at 6.06 Å, half of the Eu1–Eu1 pairs at 6.06 Å and half of the Eu2–Eu2 pairs at 6.15 Å", "energy_meV_per_magnetic_atom": 9.6}, {"order": "spins opposed in none of the Eu1–Eu2 pairs at 4.26 Å, all of the Eu2–Eu2 pairs at 4.29 Å, none at 6.06 Å, 1/3 of the Eu1–Eu1 pairs at 6.06 Å and none of the Eu2–Eu2 pairs at 6.15 Å", "energy_meV_per_magnetic_atom": 17.2}, {"order": "spins opposed in half of the Eu1–Eu2 pairs at 4.26 Å, half of the Eu2–Eu2 pairs at 4.29 Å, all at 6.06 Å, all of the Eu1–Eu1 pairs at 6.06 Å and all of the Eu2–Eu2 pairs at 6.15 Å", "energy_meV_per_magnetic_atom": 19.3}]}, "ground_state": {"method": "r²SCAN+rVV10", "program": "dft", "energy_above_hull_meV_per_atom": 0}, "notes_on_the_results": {"notes": ["By their coarse meshes of k-points, the list's energies can be several meV off.", "The pairs that Se bridges at over 140° are Eu–Se–Eu at 6.06 Å (178 to 180°) and 6.15 Å (180°).", "This is the lowest state found from 13 collinear starts. The list's distances and energies, per Eu, are from rougher runs with fewer k-points, on the structure relaxed from parallel spins. With the two compared states relaxed and with the full k-points, the best other state of short period (spins opposed in half of the Eu1–Eu2 pairs at 4.26 Å, half of Eu2–Eu2 at 4.29 Å, all at 6.06 Å, all of Eu1–Eu1 at 6.06 Å and all of Eu2–Eu2 at 6.15 Å) lies 18.8 meV per Eu higher. An order that turns over less often, as with two layers up and two down, or unevenly, as with one spin in four, lies closer to parallel spins, at +9.7 meV per Eu with the full k-points, but isn't counted as the best other state. At least one more order whose period is longer than the shortest in its direction lies closer too, and isn't counted either. The list leaves out further states, from +19.5 up.", "It is a half-metal, with its gap in the minority spin. r²SCAN puts europium's filled 4f states too high, which often closes a gap, and then makes its magnetic order and spin polarisation unreliable. In that functional the crystal's electrons nearly fill whole bands, so the real one may well be a semiconductor.", "r²SCAN+rVV10 can choose the wrong magnetic order in a metal."]}}